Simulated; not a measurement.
{"formula": "ZnNb6S8", "space_group": "P-3", "property": "optical response and colour of a metal", "method": {"name": "r²SCAN", "program": "dft", "known_error": "In our tests on 21 metals, its reflectance near 633 nm missed the measured one by 4 percentage points in the median, but by 19 to 28 in copper, TiN and AuAl₂, and in an earlier test by 38 in VN."}, "notes": ["The spectrum is that of independent particles, without local fields or spin–orbit coupling. The free electrons' damping isn't calculated, but taken as 0.1 eV. The transitions between bands are smeared by 0.1 eV, and their lifetimes, which would smooth peaks and dips, are left out.", "A reflectance is a flat surface's at normal incidence, and the colour is that of its mirror reflection in daylight. They and ε are means over polarisations. The film is free-standing and has that mean ε, and the sunlight is AM1.5G. The sphere is far smaller than the wavelength, and a value for a range is a mean over photon energy. The dip is the lowest clear local minimum from 390 to 750 nm, and its place is only rough.", "The lowest plasmon is taken as the first energy at which ε₁ rises through zero with an ε₂ under 2, or under 5 if that zero is sharp. The strongest peak of energy loss can lie far higher. Over 8 eV ε₁ often grazes zero, so the plasmon can be many eV wide, and another zero could have counted. Its energy hasn't been tested against measurement."], "structure": {"cell": {"a": 9.656, "c": 3.363}, "sites": [["Zn", "1a", 0, 0, 0], ["Nb", "6g", 0.1109, 0.4852, 0.2503], ["S", "2d", "1/3", "2/3", 0.75], ["S", "6g", 0.0577, 0.7138, 0.2493]], "relaxed_in": "r²SCAN", "starting_structure": "a calculated one from the Materials Project"}, "values": {"unscreened_plasma_energy_of_free_electrons_eV": 2.45, "least_unscreened_plasma_energy_over_polarisations_eV": 1.44, "polarisation_of_plasmon_and_onset": "along c", "lowest_plasmon_eV": 21.42, "interband_onset_eV": null, "reflectance_percent": {"450 nm": 44, "550 nm": 44, "633 nm": 40, "650 nm": 40}, "permittivity_at_633_nm": {"ε1": 12, "ε2": 11}, "dip_in_reflectance": {"wavelength_nm": 660, "reflectance_percent": 39}, "interband_ε2": {"0.5 eV": 6.4, "0.75 eV": 6.8, "1 eV": 5.6, "1.25 eV": 14, "1.5 eV": 20, "2 eV": 12, "3 eV": 11, "5 eV": 10}, "colour_CIELAB": {"L*": 72, "a*": -3, "b*": 0, "C*": 3}, "sunlight_absorbed_by_an_opaque_piece_percent": 56, "daylight_through_a_10_nm_film_percent": 28, "width_of_hyperbolic_range_eV": 0.13, "absorption_of_a_small_sphere_in_water_um2_per_um3": {"400 to 700 nm": 13, "700 to 1350 nm": 4.3}, "mean_interband_ε2_from_800_to_2500_nm": 11}, "ground_state": {"method": "r²SCAN", "program": "dft", "energy_above_hull_meV_per_atom": 71, "magnetic_order": "none"}, "notes_on_the_results": {"notes": ["The free electrons' plasma energy is 2.45 eV (1.4 across c and 3.7 along c). The plasmon is given for light polarised along c, where the crystal conducts best. That polarisation's ε₁ first rises through zero at 0.94 eV, but with an ε₂ of 11 that is too damped to count as a plasmon. The lowest zero that is sharp, or has little loss, is the plasmon at 21.42 eV.", "Up to 8 eV, the mean ε₂ of the transitions between bands has local peaks of 22 at 1.4 eV, 16 at 2.4 eV, 12 at 3.9 eV and 10 at 5.1 eV. For light polarised along c, the ε₂ of the transitions between bands is already over 1 at 0.3 eV, the lowest energy that is looked at, so no onset is given. A clear window, in which it stays under 1 just above the plasmon, is looked for only where the plasmon lies under 5 eV.", "At 633 nm, depending on the polarisation, it reflects 42% across c and 37% along c, a contrast of 5 points.", "Between 0.5 and 5 eV, a small sphere of it in water absorbs with its most prominent peak at 3.24 eV, where its cross-section for each volume is 25 μm² per μm³ and ε is 2.9 + 8.8i for the polarisation that absorbs most. By 5 eV that cross-section has risen further, to 33. The sphere's plasmon needs ε₁ near −3.5 and a small ε₂.", "From 0.50 eV to 0.63 eV the crystal is hyperbolic: ε₁ is negative for one polarisation and positive for another, and in both larger in size than ε₂. The loss matters least at 0.56 eV, where ε is 11 + 6.8i across c and −24 + 15i along c. Its lower end is set by the positive ε₁, and just beyond it ε is 7.3 + 7.7i across c. Its upper end is set by the negative ε₁, and just beyond it ε is −12 + 13i along c."]}, "run_times": {"this_property": ["r²SCAN single point with independent-particle optics (15 atoms, 325 k-points, 181 bands, k·p interpolation between the k-points): 48 s on 16 vCPUs (AMD EPYC)."]}}